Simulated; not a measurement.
{"property": "adsorption energy beyond DFT", "adsorbate": "O", "adsorbate_name": "oxygen atom", "adsorbate_formula": "O", "surface": "bare Al(111)", "series": ["Adsorption of single atoms on bare Al(111), changing the element", "Adsorption of OHx on bare Al(111), changing the number of H", "Adsorption of O on the close-packed faces of bare metals, changing the metal"], "definition": "The energy of the slab with one adsorbate, less those of the relaxed clean slab and the free adsorbate, so that a negative one means binding. It has no zero-point, thermal or spin–orbit term.", "slab": "The slab was cut from the bulk crystal, with 4 atomic layers. The lowest 2 are held at the bulk's places. Its cell has 64 Al, and one adsorbate on one side, which is 0.91 per nm².", "structures": "A value beyond DFT is from single points on r²SCAN+rVV10's lattice and structures, and not at its own minimum. The structure with the adsorbate is the lowest found in which it stays whole, from poses that learned potentials proposed. It is bonded to 3 Al of the surface, in a hollow with no atom of the next layer beneath it.", "methods": {"RPA": "Exact exchange and the RPA's correlation on PBEsol's orbitals, with PAW, cutoffs of 570 eV for the orbitals and 200 eV for the response, and the DFT code's own corrections for that cutoff and for the mesh. It takes the whole slab, without spin, in a cell 20 Å high, with a shifted 2×2 mesh, and the free adsorbate in a box, spin-polarised, with 2 unpaired electrons. The slab has Fermi–Dirac smearing of 0.1 eV.", "the functionals": "Plane-wave PAW DFT, with a dipole correction and Gaussian smearing of 0.2 eV, extrapolated to none. r²SCAN+rVV10 relaxed the slabs at a cutoff of 570 eV with a shifted 2×2 mesh, and their energies are single points with a Γ-centred 3×3 mesh. rev-vdW-DF2, vdW-DF2 and RPBE each relaxed the lowest structure and its references again, with no search of its own (so a looser form may be lower in it) and with the slab scaled to its own lattice, at 510 eV (570 for vdW-DF2). The free adsorbate is in a box, at Γ with 0.01 eV of smearing. The DFT code's cutoffs are the middle of a smooth edge, and its single points have its search for lower electronic states. The slab's runs have no spin, and that with the adsorbate was tested for a magnetic state."}, "known_errors": {"beyond DFT": "This sort of face and adsorbate is unchecked against measurements. Against 14 measured energies of H, O, I, CH₃, CO and NO on late transition metals, RPA erred by 0.12 eV (6%) on average, which met our marks; r²SCAN+rVV10 erred by 0.54 eV (27%) in the same cases. In tests of convergence alone, a finer mesh or a higher response cutoff moved the RPA by 0.01 eV (1%) on average.", "the functionals": "Against 21 measured energies of atoms, CH₃, CO and NO on late transition metals, most at a higher coverage than ours, r²SCAN+rVV10 failed our check. It missed them by 0.55 eV on average (23% of their mean), always binding too strongly, and changes between like cases by 0.14 eV (38%). The other methods' errors in the energies were 20% in rev-vdW-DF2, 8% in vdW-DF2 and 8% in RPBE. For CO and NO alone r²SCAN+rVV10's error was 51%, and it put CO on another site on 4 of 5 metals where it is measured on top. Against the RPA on its own structures, on Cu, Ru, Mo and TiN, r²SCAN+rVV10 bound molecules more strongly by 0.42 eV on average (44%, in 38 cases), and atoms and radicals by 0.45 eV (12%, in 17). rev-vdW-DF2 did so by 21% and 13%. In 70 random cases, two searches that were at least as thorough as this one differed by over 0.05 eV in five (by up to 1.2 eV, or about 50%), and in a sixth only one of them found a minimum with the molecule whole. So a lower structure is missed in a few per cent or more. In 25 cases, 1.3 to 2 times the area moved the energy by 0.02 eV on average (1%), and 0.19 at most. On ten metallic faces two more held layers moved CO's and O's energies by 0.06 eV on average (2%), and by 0.13 at most."}, "adsorption_energy_eV": {"RPA": -6.98, "r²SCAN+rVV10": -7.48, "rev-vdW-DF2": -7.63, "vdW-DF2": -7.43, "RPBE": -6.95}, "agreement": "All the methods agree on the sign.", "structure": {"about": "In Å, from the slab's nearest atom, with z along the outward normal.", "cell_ang": [[11.281, 0.0, 0.0], [-5.641, 9.77, 0.0], [0.0, 0.0, 24.0]], "adsorbate": ["O 0.00 1.68 0.75"], "nearest_atoms_of_the_slab": ["Al 0.00 0.00 0.00", "Al 1.45 2.52 0.00", "Al -1.45 2.52 -0.01", "Al 2.86 0.03 -0.07", "Al -2.85 0.04 -0.11", "Al 0.00 4.97 -0.11", "Al 1.42 0.86 -2.36", "Al -1.42 0.88 -2.36", "Al -0.01 3.31 -2.36", "Al -1.40 -2.39 -0.02"]}, "run_times": ["the RPA on PBEsol's orbitals, in the DFT code, 2 runs (64 to 65 atoms): 89 to 102 s each on one H200.", "the RPA on PBEsol's orbitals, in the DFT code (1 atoms): 11 s on one H100."]}